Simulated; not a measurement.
{"step": "CH3C(CH)O* → CH3CO* + CH*", "face": "Ru(0001)", "about": "Part of a network of reactions for the thermal atomic layer deposition of Ru on itself. The slab was cut from the crystal at rev-vdW-DF2's lattice (a = 2.711, c = 4.276 Å), and is 6.4 Å thick, with its lowest 50% of atoms held. In rev-vdW-DF2's tests of this slab with Cl, CO and an adatom, a finer k-mesh than the energies' moved an energy of adsorption by up to 0.01 eV (0.5%), a wider cell (where the site was the same) by 0.01 eV (0.6%), and more held layers by 0.07 eV (3.3%), where the percentages are of those energies' mean size.", "method": "Plane-wave PAW DFT in our DFT code. rev-vdW-DF2 made the structures and vibrations, from starts that learned potentials proposed, and r²SCAN+rVV10, optB88-vdW and RPBE are single points on those structures. optB88-vdW is close kin to rev-vdW-DF2, so their agreement shows little, and RPBE has no dispersion, so it binds large fragments too weakly. A star marks what is adsorbed. Each fragment is alone in its cell on a clean face, where a film that grows is crowded and rough. Energies are electronic, with no zero-point energy unless they say so. The slab is Ru64, with its lowest 32 atoms held, in a cell of 1.02 nm² by 25 Å, with a dipole correction. Its k-mesh is 2×2 shifted for structures and 3×3 shifted for energies, which are extrapolated from a Gaussian smearing of 0.2 eV. Each energy had a search for lower electronic states. rev-vdW-DF2's also tested for a magnet, and the other methods have spin only where it found one. Wavenumbers are with the slab held still, so by the reduced mass the stretch of a bond to one of its atoms is too low, by up to about half where that atom is much the lighter. Reactants and products are each at their lowest found, and apart, from runs that aren't among those timed here. Atoms count as bonded within 1.22 times the sum of their covalent radii plus 0.1 Å, and hollows of different stacking aren't told apart.", "search": "The learned potential PET-MAD began 18 scans and 40 guesses with the bonds half made, and refined the lowest, which it also tried at 24 other places. Another learned potential climbed from 32 copies of the lowest tops. DFT tried 2 of the lowest paths, and a lower one may exist. Moves between sites and conformers are taken to be faster than the step. One calculator jumped between all these structures, which is the likely cause of any warning on its trajectory's energy.", "known_errors": ["Against 15 barriers of small molecules on Ru, Rh, Ir and NiAl, derived from measurements (three are those of functionals that match molecular beams, one of them RPBE), the mean absolute error was 0.41 eV (46% of the mean size) in rev-vdW-DF2, 0.50 (55%) in r²SCAN+rVV10, 0.35 (39%) in optB88-vdW and 0.16 (18%) in RPBE. On average rev-vdW-DF2 put the 7 from the gas 0.56 eV (77%) too low, the 5 splittings on the surface 0.29 eV (31%) too low and the 3 recombinations 0.28 eV (22%) too high. In rev-vdW-DF2, 29 differences between them of over 0.2 eV (0.87 on average) were 58% off, and 86% had the right sign. So rev-vdW-DF2 missed our pass mark (0.2 eV and 25%, with differences under 50% off and 85% right in sign). RPBE met it. Trends between faces are barely tested. No measured case had a halogen, a precursor or a large ligand, or was on Mo or a silicide.", "A random 162 steps were searched again on PET-MAD alone, about three times as hard and from another seed. In rev-vdW-DF2 its top was over 0.1 eV lower (about 14% of a typical barrier) in 24, and that much higher in 11. Only 10 of the lower ones were converged saddles that lead to the products, and those were at most 0.5 eV lower.", "As a test of the program alone, VASP made r²SCAN+rVV10 single points on the same structures for 1099 steps of smaller fragments without spin. Its barriers differed from our DFT code's by a mean 0.004 eV (0.6% of their mean size), and by at most 0.03."], "outcome": "The top is a saddle that was converged on DFT's forces, with a negative curvature along its mode. DFT relaxations from its two sides gave the structures before and after it. Those could stop at 0.05 eV/Å, so either may be a shelf and no true minimum.", "top_above_the_reactants_eV": {"rev-vdW-DF2": 0.44, "r²SCAN+rVV10": 0.45, "optB88-vdW": 0.51, "RPBE": 0.6, "range": "0.16 eV, 32% of their mean size (0.07 eV without RPBE)"}, "reaction_energy_eV": {"rev-vdW-DF2": -0.24, "r²SCAN+rVV10": -0.31, "optB88-vdW": -0.22, "RPBE": -0.16, "range": "0.15 eV, 65% of their mean size (0.09 eV without RPBE)", "signs": "agree"}, "rates": {"about": "By transition-state theory, at kT/h over the highest in free energy of the top and the two sides, with no tunnelling, diffusion or count of equivalent paths. Where two fragments meet, a constant is per site, and is to be multiplied by both coverages. The adsorbate's atoms vibrate harmonically on a rigid slab, with imaginary modes and those under 50 cm⁻¹ raised to that, which understates the entropy of what is loosely bound.", "°C": [200, 300, 400], "forward": {"rev-vdW-DF2_zero_point_change_to_the_top_eV": -0.08, "rev-vdW-DF2_prefactor_over_the_top_at_300_°C_per_s": "9.6e+11", "log10_rate_constant_per_s": {"rev-vdW-DF2": [8.1, 8.8, 9.3], "r²SCAN+rVV10": [8.0, 8.8, 9.3], "optB88-vdW": [7.4, 8.2, 8.8], "RPBE": [6.4, 7.4, 8.1], "range": [1.7, 1.4, 1.2], "range_without_RPBE": [0.7, 0.6, 0.5]}}, "backward": {"rev-vdW-DF2_zero_point_change_to_the_top_eV": 0.01, "rev-vdW-DF2_prefactor_over_the_top_at_300_°C_per_s": "6.0e+11", "log10_rate_constant_per_s": {"rev-vdW-DF2": [4.5, 5.7, 6.6], "r²SCAN+rVV10": [3.6, 5.1, 6.1], "optB88-vdW": [4.0, 5.3, 6.3], "RPBE": [3.6, 5.0, 6.0], "range": [0.9, 0.7, 0.6], "range_without_RPBE": [0.9, 0.6, 0.5]}}}, "in_rev-vdW-DF2": {"apart": {"CH3C(CH)O*": "C to 2 Ru; O to 1 Ru", "CH3CO*": "C to 1 Ru; O to 1 Ru", "CH*": "C to 3 Ru"}, "along_the_path": {"before": {"eV_against_the_top_on_the_structures_mesh": -0.37, "parting_C1–C3_Å": 1.45, "bonded": "C to 3 Ru; C to 1 Ru; O to 1 Ru"}, "top": {"eV_against_the_top_on_the_structures_mesh": 0.0, "parting_C1–C3_Å": 1.78, "bonded": "C to 3 Ru; C to 1 Ru; O to 1 Ru"}, "after": {"eV_against_the_top_on_the_structures_mesh": -0.68, "parting_C1–C3_Å": 2.81, "bonded": "C to 3 Ru; C to 2 Ru; O to 2 Ru"}}, "at_the_top": {"bonds_to_the_slab_Å": {"C1–Ru(s)": [2.03, 2.07, 2.13], "C3–Ru(s)": [2.08], "O8–Ru(s)": [2.09]}, "own_bonds_Å": {"C1–H2": 1.1, "C1–C3": 1.78, "C3–C4": 1.51, "C4–H5": 1.1, "C4–H6": 1.1, "C4–H7": 1.1, "C3–O8": 1.3}, "bader_charge_e": -0.77, "bader_charges_e": {"C1": -0.55, "H2": 0.1, "C3": 0.61, "C4": 0.03, "H5": 0.03, "H6": 0.02, "H7": 0.04, "O8": -1.04}, "work_function_eV": {"clean": 5.3, "with_it": 4.83}, "d_band_centre_of_the_bonded_atoms_when_clean_eV": -1.46, "largest_move_of_a_slab_atom_Å": 0.13, "wavenumbers_cm-1": "459i 128 143 180 197 288 339 434 467 547 578 590 848 933 980 1061 1278 1334 1412 1415 2932 2942 2994 3040", "structure_Å": "C1 0.00 0.00 1.35; H2 -0.16 0.52 2.32; C3 1.02 -1.30 2.01; C4 1.78 -0.89 3.25; H5 1.15 -1.05 4.14; H6 2.10 0.16 3.19; H7 2.67 -1.53 3.34; O8 0.48 -2.48 2.03; Ru(s) 0.08 1.70 0.07; Ru(s) 1.48 -0.69 0.08; Ru(s) -1.39 -0.72 0.05; Ru(s) 0.09 -3.03 0.05"}}, "run_times": ["a search for a fragment's poses with the learned potential PET-MAD (72 atoms): 357 s on 16 vCPUs (AMD EPYC).", "a search for a step's saddles with the learned potential PET-MAD (72 atoms): 775 s on 16 vCPUs (AMD EPYC).", "rev-vdW-DF2 search for a saddle and its ends in our DFT code, with the learned potential PET-MAD choosing the steps (72 atoms): 437 s on 16 vCPUs (AMD EPYC).", "rev-vdW-DF2 relaxation of a slab in our DFT code (64 atoms): 29 s on 16 vCPUs (AMD EPYC).", "rev-vdW-DF2 single point on a slab in our DFT code, with a search for lower electronic states, 3 runs (64 to 72 atoms): 18 to 319 s each on 16 vCPUs (AMD EPYC).", "r²SCAN+rVV10 single point on a slab in our DFT code, with a search for lower electronic states, 2 runs (64 to 72 atoms): 115 to 189 s each on 16 vCPUs (AMD EPYC).", "optB88-vdW single point on a slab in our DFT code, with a search for lower electronic states, 2 runs (64 to 72 atoms): 35 to 53 s each on 16 vCPUs (AMD EPYC).", "RPBE single point on a slab in our DFT code, with a search for lower electronic states, 2 runs (64 to 72 atoms): 31 to 48 s each on 16 vCPUs (AMD EPYC).", "searches for saddles and their ends with a learned potential, and not DFT (72 atoms): 18 s on one shared H100.", "rev-vdW-DF2 force constants of an adsorbate by finite differences in our DFT code, 2 runs (72 atoms): 284 to 334 s each on 16 vCPUs (AMD EPYC)."]}